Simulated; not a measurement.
{"formula": "TiRh", "space_group": "P4/mmm", "property": "magnetic order and moments", "units": {"net spin moment": "μB per formula unit", "spin moment of Ti": "μB"}, "notes": ["An atom's calculated moment is the spin within a sphere whose radius is about 0.4 of its shortest bond. That isn't what is measured: in an ionic crystal it leaves out part of the ion's spin, a tenth in one test. So no difference from a measured moment is worked out.", "A ground state's magnetic order is among collinear orders.", "A ground state's net spin moment is of the spins alone.", "A ground state's spin moment of Ti is of the spin within an atomic sphere.", "A hybrid's magnetic order is among a few collinear orders from r²SCAN's search.", "The starting structure is a calculated one from the Materials Project, with 2 atoms in the primitive cell.", "Each ground state has the lowest of a few collinear magnetic orders, which needn't be the real crystal's.", "A method without structure_from relaxed the crystal itself. Its time sums all of its runs on this crystal, with any search of magnetic orders. A method with structure_from starts from that ground state, whose runs its time leaves out, and so does one with relaxed_again_from, which then relaxes the crystal by its own method. Runs on elements and free atoms, which many crystals share, are mostly left out too. Machines differ, so like runs' times can differ severalfold. K-points are counted before symmetry."], "calculated": {"the local density approximation": [{"method": "LDA", "program": "our DFT code", "values": {"magnetic order": "none", "net spin moment": 0.0, "spin moment of Ti": 0.0}, "vCPU_hours": 0.11, "longest_run": "Our DFT code, LDA relaxation (2 atoms, 7,168 k-points, 5 steps): 12 s on 4 vCPUs (AMD EPYC)"}], "GGAs": [{"method": "AM05", "program": "VASP 6.6.1", "values": {"magnetic order": "none", "net spin moment": 0.0, "spin moment of Ti": 0.0}}, {"method": "BLYP", "program": "our DFT code", "values": {"magnetic order": "none", "net spin moment": 0.0, "spin moment of Ti": 0.0}, "vCPU_hours": 0.11, "longest_run": "Our DFT code, BLYP relaxation (2 atoms, 6,292 k-points, 5 steps): 10 s on 4 vCPUs (AMD EPYC)"}, {"method": "PBE", "program": "our DFT code", "values": {"magnetic order": "none", "net spin moment": 0.0, "spin moment of Ti": 0.0}, "vCPU_hours": 0.1, "longest_run": "Our DFT code, PBE relaxation (2 atoms, 6,656 k-points, 6 steps): 10 s on 4 vCPUs (Intel Xeon)"}, {"method": "PBEsol", "program": "our DFT code", "values": {"magnetic order": "none", "net spin moment": 0.0, "spin moment of Ti": 0.0}, "vCPU_hours": 0.12, "longest_run": "Our DFT code, PBEsol relaxation (2 atoms, 7,220 k-points, 4 steps): 11 s on 4 vCPUs (AMD EPYC)"}, {"method": "revPBE", "program": "our DFT code", "values": {"magnetic order": "none", "net spin moment": 0.0, "spin moment of Ti": 0.0}, "vCPU_hours": 0.11, "longest_run": "Our DFT code, revPBE relaxation (2 atoms, 6,656 k-points, 6 steps): 11 s on 4 vCPUs (AMD EPYC)"}, {"method": "RPBE", "program": "our DFT code", "values": {"magnetic order": "none", "net spin moment": 0.0, "spin moment of Ti": 0.0}, "vCPU_hours": 0.11, "longest_run": "Our DFT code, RPBE relaxation (2 atoms, 6,656 k-points, 6 steps): 13 s on 4 vCPUs (Intel Xeon)"}], "GGAs with dispersion forces": [{"method": "BEEF-vdW", "program": "VASP 6.6.1", "values": {"magnetic order": "none", "net spin moment": 0.0, "spin moment of Ti": 0.0}}, {"method": "optB86b-vdW", "program": "VASP 6.6.1", "values": {"magnetic order": "none", "net spin moment": 0.0, "spin moment of Ti": 0.0}}, {"method": "optB88-vdW", "program": "VASP 6.6.1", "values": {"magnetic order": "none", "net spin moment": 0.0, "spin moment of Ti": 0.0}}, {"method": "PBE+D3", "program": "our DFT code", "values": {"magnetic order": "none", "net spin moment": 0.0, "spin moment of Ti": 0.0}, "vCPU_hours": 0.12, "longest_run": "Our DFT code, PBE+D3 relaxation (2 atoms, 7,220 k-points, 4 steps): 10 s on 4 vCPUs (AMD EPYC)"}, {"method": "rev-vdW-DF2", "program": "VASP 6.6.1", "values": {"magnetic order": "none", "net spin moment": 0.0, "spin moment of Ti": 0.0}}, {"method": "revPBE+D3", "program": "our DFT code", "values": {"magnetic order": "none", "net spin moment": 0.0, "spin moment of Ti": 0.0}, "vCPU_hours": 0.12, "longest_run": "Our DFT code, revPBE+D3 relaxation (2 atoms, 7,168 k-points, 4 steps): 10 s on 4 vCPUs (Intel Xeon)"}, {"method": "rVV10", "program": "VASP 6.6.1", "values": {"magnetic order": "none", "net spin moment": 0.0, "spin moment of Ti": 0.0}}, {"method": "vdW-DF-cx", "program": "VASP 6.6.1", "values": {"magnetic order": "none", "net spin moment": 0.0, "spin moment of Ti": 0.0}}, {"method": "vdW-DF2", "program": "VASP 6.6.1", "values": {"magnetic order": "none", "net spin moment": 0.0, "spin moment of Ti": 0.0}}, {"method": "vdW-DF3-opt2", "program": "VASP 6.6.1", "values": {"magnetic order": "none", "net spin moment": 0.0, "spin moment of Ti": 0.0}}], "meta-GGAs": [{"method": "LAK", "program": "VASP 6.6.1", "qualified_as": {"magnetic order": "undecided", "net spin moment": "in its own antiferromagnetic order"}, "values": {"magnetic order": "antiferromagnetic", "net spin moment": 0.0, "spin moment of Ti": 0.29}}, {"method": "MS2", "program": "VASP 6.6.1", "values": {"magnetic order": "none", "net spin moment": 0.0, "spin moment of Ti": 0.0}}, {"method": "OFR2", "program": "VASP 6.6.1", "values": {"magnetic order": "none", "net spin moment": 0.0, "spin moment of Ti": 0.0}}, {"method": "revTPSS", "program": "VASP 6.6.1", "values": {"magnetic order": "none", "net spin moment": 0.0, "spin moment of Ti": 0.0}}, {"method": "r²SCAN", "program": "our DFT code", "qualified_as": {"magnetic order": "undecided", "net spin moment": "in its own antiferromagnetic order"}, "values": {"magnetic order": "antiferromagnetic", "net spin moment": 0.0, "spin moment of Ti": 0.28}, "vCPU_hours": 0.26, "longest_run": "Our DFT code, r²SCAN relaxation (4 atoms, 3,388 k-points, spin-polarised, 5 steps): 33 s on 4 vCPUs (Intel Xeon 6975P-C)"}, {"method": "r²SCAN", "program": "VASP 6.6.1", "qualified_as": {"magnetic order": "undecided", "net spin moment": "in its own antiferromagnetic order"}, "values": {"magnetic order": "antiferromagnetic", "net spin moment": 0.0, "spin moment of Ti": 0.28}}, {"method": "r²SCAN+D3", "program": "our DFT code", "qualified_as": {"magnetic order": "undecided", "net spin moment": "in its own antiferromagnetic order"}, "values": {"magnetic order": "antiferromagnetic", "net spin moment": 0.0, "spin moment of Ti": 0.26}, "vCPU_hours": 0.24, "longest_run": "Our DFT code, r²SCAN+D3 relaxation (2 atoms, 7,220 k-points, 6 steps): 16 s on 4 vCPUs (Intel Xeon)"}, {"method": "r²SCAN+D4", "program": "our DFT code", "qualified_as": {"magnetic order": "undecided", "net spin moment": "in its own antiferromagnetic order"}, "values": {"magnetic order": "antiferromagnetic", "net spin moment": 0.0, "spin moment of Ti": 0.27}, "vCPU_hours": 0.32, "longest_run": "Our DFT code, r²SCAN+D4 relaxation (4 atoms, 3,610 k-points, spin-polarised, 5 steps): 23 s on 16 vCPUs (Intel Xeon)"}, {"method": "r²SCAN+rVV10", "program": "our DFT code", "qualified_as": {"magnetic order": "undecided", "net spin moment": "in its own antiferromagnetic order"}, "values": {"magnetic order": "antiferromagnetic", "net spin moment": 0.0, "spin moment of Ti": 0.26}, "vCPU_hours": 0.35, "longest_run": "Our DFT code, r²SCAN+rVV10 single point with band energies (4 atoms, 3,610 k-points, bands at 325 k-points, spin-polarised): 23 s on 16 vCPUs (AMD EPYC)"}, {"method": "SCAN", "program": "VASP 6.6.1", "values": {"magnetic order": "none", "net spin moment": 0.0, "spin moment of Ti": 0.0}}], "hybrid functionals": [{"method": "B3LYP", "program": "our DFT code", "qualified_as": {"magnetic order": "undecided", "net spin moment": "in its own antiferromagnetic order"}, "values": {"magnetic order": "antiferromagnetic", "net spin moment": 0.0, "spin moment of Ti": 0.25}, "vCPU_hours": 8.9, "longest_run": "Our DFT code, B3LYP relaxation (4 atoms, 1,014 k-points, spin-polarised, 6 steps): 15 min on 16 vCPUs (AMD EPYC)"}, {"method": "HSE06", "program": "our DFT code", "qualified_as": {"magnetic order": "undecided", "net spin moment": "in its own antiferromagnetic order"}, "values": {"magnetic order": "antiferromagnetic", "net spin moment": 0.0, "spin moment of Ti": 0.47}, "vCPU_hours": 7.3, "longest_run": "Our DFT code, HSE06 relaxation (4 atoms, 1,014 k-points, spin-polarised, 4 steps): 15 min on 16 vCPUs (Intel Xeon)"}, {"method": "HSE06+D3", "program": "our DFT code", "qualified_as": {"magnetic order": "undecided", "net spin moment": "in its own antiferromagnetic order"}, "values": {"magnetic order": "antiferromagnetic", "net spin moment": 0.0, "spin moment of Ti": 0.44}, "vCPU_hours": 8.7, "longest_run": "Our DFT code, HSE06+D3 relaxation (4 atoms, 1,014 k-points, spin-polarised, 6 steps): 19 min on 16 vCPUs (AMD EPYC)"}, {"method": "HSEsol", "program": "our DFT code", "qualified_as": {"magnetic order": "undecided", "net spin moment": "in its own antiferromagnetic order"}, "values": {"magnetic order": "antiferromagnetic", "net spin moment": 0.0, "spin moment of Ti": 0.43}, "vCPU_hours": 8.8, "longest_run": "Our DFT code, HSEsol relaxation (2 atoms, 2,028 k-points, 5 steps): 14 min on 16 vCPUs (Intel Xeon)"}, {"method": "PBE0", "program": "our DFT code", "qualified_as": {"magnetic order": "undecided", "net spin moment": "in its own antiferromagnetic order"}, "values": {"magnetic order": "antiferromagnetic", "net spin moment": 0.0, "spin moment of Ti": 0.23}, "vCPU_hours": 18, "longest_run": "Our DFT code, PBE0 relaxation (4 atoms, 1,014 k-points, spin-polarised, 6 steps): 44 min on 16 vCPUs (AMD EPYC)"}, {"method": "r²SCAN0", "program": "our DFT code", "qualified_as": {"magnetic order": "undecided", "net spin moment": "in its own antiferromagnetic order"}, "values": {"magnetic order": "antiferromagnetic", "net spin moment": 0.0, "spin moment of Ti": 0.54}, "vCPU_hours": 12, "longest_run": "Our DFT code, r²SCAN0 single point (4 atoms, 1,014 k-points, spin-polarised): 24 min on 16 vCPUs (Intel Xeon)"}, {"method": "r²SCANh", "program": "our DFT code", "qualified_as": {"magnetic order": "undecided"}, "values": {"magnetic order": "ferromagnetic", "net spin moment": 0.59, "spin moment of Ti": 0.81}, "vCPU_hours": 15, "longest_run": "Our DFT code, r²SCANh relaxation (4 atoms, 1,014 k-points, spin-polarised, 12 steps): 44 min on 16 vCPUs (AMD EPYC)", "notes_on_the_results": {"notes": ["Its relaxed structure has 4 atoms in the primitive cell, where the starting one has 2."]}}]}}